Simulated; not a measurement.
{"formula": "Bi2Se3", "space_group": "Pnma", "property": "point defect", "of": {"defect": "V on Bi's site", "site": ["Bi", "4c", 0.3449, 0.25, 0.9614]}, "method": {"name": "r²SCAN+rVV10 supercell at one k-point, searched from several starting structures in PBEsol, corrected for its size, and set against HSE06's band edges", "program": "VASP 6.6.1, with our DFT code for the band edges and the permittivity, and pydefect 0.10.1 for the correction", "known_error": "Twenty-nine levels of Ti to Cu, nearly all in tetrahedral semiconductors, were 0.2 eV from measured ones on average, but both in gaps of over 3.5 eV were 0.8 too high; formation energies were 0.5 eV off for Schottky and Frenkel pairs, nearly all in halides, and a like calculation of neutral oxygen vacancies was 0.8 eV off."}, "notes": ["Charges from +2 to −2 were calculated, in a supercell of 60 atoms whose images lie 11.5 Å apart. There, at one mean-value k-point, away from Γ, VASP relaxed 27 defect structures with PBEsol, and then, with r²SCAN+rVV10, the best at each charge that the defect held. A relaxation stops, often at its first step in the second functional, once it is predicted to gain under 4 meV more in the first or 8 meV in the second, and that gain is counted. One that runs out of steps may have up to 50 meV left. The size correction (after Kumagai and Oba) uses a static permittivity of 19 to 109 by axis. Of two sites it is on the one that is lowest at a charge of +2, by 0.04 eV in PBEsol. Its other charges were started only there, and on another site its levels may differ.", "The remaining notes are on the crystal's structure and ground state.", "A real form can lie above another if it is made at high pressure or temperature. DFT can also misrank two forms, as r²SCAN puts rutile above anatase, and hcp Co above bcc.", "Without spin–orbit coupling, the gap in r²SCAN+rVV10 of a compound of Pb, Bi or Po can be far wider than the real one, as it is in PbTe and Bi₂Te₃.", "With spin–orbit coupling a gap in r²SCAN+rVV10 is usually too narrow, so it needn't be nearer the real one than the gap without."], "caution": "Some of these results are doubtful; see the notes after them.", "values": {"host_band_gap_eV": 1.53, "stable_charges": [2, 1, 0, -1], "transition_levels": [{"charges": "+2/+1", "above_valence_band_eV": 0.38, "below_conduction_band_eV": 1.15}, {"charges": "+1/0", "above_valence_band_eV": 0.6, "below_conduction_band_eV": 0.93}, {"charges": "0/-1", "above_valence_band_eV": 0.97, "below_conduction_band_eV": 0.56}], "formation_energy_with_fermi_level_at_valence_band_top_eV": {"+2": 0.21, "+1": 0.6, "0": 1.2, "-1": 2.16}, "formation_energy_with_fermi_level_in_mid_gap_eV": 1.2, "growth_for_these_energies": {"favours_the_defect": "most", "chemical_potentials_from_elements_at_0_K_eV": {"V": -1.94, "Bi": -0.48}, "in_equilibrium_with": ["solid V₅Se₈ from the Materials Project", "solid V₃Se₄ from the Materials Project"]}, "unpaired_electrons": {"+2": 0, "+1": 1, "0": 2, "-1": 3}, "capture_of_a_carrier": {"charge_before": 1, "captures": "electron", "zero_phonon_line_eV": 0.93, "relaxation_energy_eV": 0.41, "mean_phonon_energy_meV": 21, "huang_rhys_factor": 19.4, "classical_barrier_to_nonradiative_capture_eV": 0.16, "emission_peak_if_radiative_eV": 0.52, "emission_width_at_300_K_eV": 0.35}}, "structure": {"cell": {"a": 11.963, "b": 4.121, "c": 11.541}, "sites": [["Bi", "4c", 0.0147, 0.25, 0.171], ["Bi", "4c", 0.3449, 0.25, 0.9614], ["Se", "4c", 0.0534, 0.25, 0.633], ["Se", "4c", 0.2161, 0.25, 0.3027], ["Se", "4c", 0.3745, 0.25, 0.5531]], "relaxed_in": "r²SCAN+rVV10", "starting_structure": "a measured one from the Crystallography Open Database"}, "ground_state": {"method": "r²SCAN+rVV10", "program": "our DFT code", "energy_above_hull_meV_per_atom": 11, "magnetic_order": "none"}, "notes_on_the_results": {"notes": ["Aligned by the mean electrostatic potential, HSE06's valence-band top lies 0.19 eV below r²SCAN+rVV10's, and its conduction-band bottom 0.08 eV above r²SCAN+rVV10's, whose gap is 1.26 eV with the supercell's settings. These values leave out spin–orbit coupling, which narrows the ground state's gap by 0.48 eV. Unless it is said below, a deep level stays put while those edges move, so its depth changes by that edge's shift.", "At a charge of +2, it has 5 Se at 2.26 to 2.58 Å, where Bi had 5 Se at 2.72 to 3.11 Å, and lies 0.8 Å off the site. At a charge of +1, with one unpaired electron and 76% of the atoms' spin on one V, it has 5 Se at 2.28 to 2.61 Å, where Bi had 5 Se at 2.72 to 3.11 Å, and lies 0.8 Å off the site. At a charge of 0, with two unpaired electrons and 86% of the atoms' spin on one V, it has 5 Se at 2.40 to 2.68 Å, where Bi had 5 Se at 2.72 to 3.11 Å, and lies 0.6 Å off the site. At a charge of −1, with three unpaired electrons and 89% of the atoms' spin on one V, it has 5 Se at 2.58 to 2.73 Å, where Bi had 5 Se at 2.72 to 3.11 Å, and lies 0.3 Å off the site.", "At a charge of +1 the defect can capture an electron from the conduction-band bottom, which frees 0.93 eV. The atoms then move, by 4.8 amu^½ Å in mass-weighted distance, and give 0.41 eV to phonons, so the emission peaks at 0.52 eV. Of that relaxation, 0.08 eV is the correction for the cell's size, mostly for the ions' polarisation beyond it. The motion and its forces are only those within the cell. By the forces that set off that motion, the phonons' mean energy is 21 meV, and so the Huang–Rhys factor is 19. That makes the band 0.22 eV wide at half its height in the cold, and 0.35 eV at 300 K. The two states' parabolas cross 0.16 eV up, which is the classical barrier to capture without light. Any error in HSE06's gap passes into these energies. Stiff modes rule the phonons' mean energy, so the Huang–Rhys factor is a lower bound. This isn't the light of a transition within V's own d or f shells, which wasn't calculated. In our tests in GaN, this method's emission peaks were 0.15 to 0.9 eV too low.", "At a charge of −2 at least one starting structure didn't settle, or rearranged the whole cell, and is left out. Where V has a partly filled d or f shell, its levels are less sure, since r²SCAN misplaces such a shell.", "The charge +1 is stable by only 0.11 eV, which is within this method's error, so it may not be stable at all. Places off the site weren't searched at a charge of +2, and so small an ion may lie lower at one. Only the nearest neighbours are listed, so longer bonds may be left out.", "The remaining notes are on the crystal's structure and ground state.", "The crystal lies 11 meV per atom above another structure of this formula, a measured one (COD 9011965) in space group R-3m.", "The ground state's band edges weren't searched for again with spin–orbit coupling, so its gap with that may be too wide."]}, "run_times": {"this_property": ["Our DFT code, r²SCAN single point (20 atoms, 20 k-points): 21 s on 4 vCPUs (AMD EPYC).", "Our DFT code, r²SCAN single point (20 atoms, 84 k-points): 16 s on 16 vCPUs (AMD EPYC).", "Our DFT code, r²SCAN single point with band energies, 4 runs (20 atoms, 20 k-points): from 13 s (bands at 22 k-points) to 20 s (bands at 55 k-points) on 16 vCPUs (AMD EPYC), summing to 68 s.", "Our DFT code, r²SCAN single point with band energies (20 atoms, 32 k-points, bands at 4 k-points): 22 s on 4 vCPUs (AMD EPYC).", "Our DFT code, HSE06 single point with band energies (20 atoms, 32 k-points, bands at 5 k-points): 4.8 min on 32 vCPUs (AMD EPYC).", "Our DFT code, r²SCAN DFPT Γ-point phonons, permittivity and Born charges with their ground state (20 atoms, 40 k-points, further k-points of its own for the field's response): 4.8 min on 16 vCPUs (AMD EPYC).", "pydefect, finite-size charge corrections, 25 runs: 2 to 4 s each on 4 vCPUs, summing to 55 s.", "Its runs, timed or not, include those on the perfect crystal, and any on an element, but not those behind its hull of competing phases."]}}